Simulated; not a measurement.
{"series": "on β-Si₃N₄(0001) with 6.0 NH₂ and 6.0 NH per nm²: NbL₅ binds at N–H and loses L as HL", "what_changes": "the ligand L", "about": "These values are gathered from the members' own records, and the series may have further members that aren't given here. A pair of members is compared in the methods that have both. The methods disagree on it if two put it in opposite orders, each by more than any stated margin, and it's otherwise too close to tell if one is within that margin. Signs are counted likewise. A percentage is null where the mean size is within the margin. Agreement between methods doesn't show that they're right.", "quantities": [{"quantity": "the barrier from the lowest earlier minimum on the surface to the saddle, in eV", "methods_and_checks": ["Plane-wave PAW DFT on slabs in VASP 6.6.1, with no zero-point terms. A learned potential proposed the structures, r²SCAN+rVV10 converged them, and any other method is a single point on those. This sort of step missed our check against measurements. Against 4 measured apparent activation energies, of silanes with silica's OH and of water with Al–CH₃, with zero-point terms added, r²SCAN+rVV10 was off by 0.27 eV on average (31% of their mean size), and too low in 2. On the same structures the error was 0.26 eV (30%) in HSE06-D3(BJ), 0.28 eV (33%) in rev-vdW-DF2, 0.48 eV (56%) in RPBE. Of 5 differences over 0.3 eV between those cases, r²SCAN+rVV10 had the right sign in 3, and was off by 0.45 eV (55%) on average. One reference was measured in supercritical CO₂, and one is our slope through two measured rates. No barrier of a metal precursor, or on a nitride, was checked. As a rough test of energies, one molecule's ligand exchanges in r²SCAN+rVV10 released this share of a whole cycle's measured heat, which includes the film's condensation: 72% for Al₂O₃. These checks, and any counts of repeated searches, are from calculations in our DFT code, another code. On our DFT code's structures for 81 cases, VASP's barriers and energies differed from that code's by a mean 0.016 eV in r²SCAN+rVV10 (1.4% of their mean size), by 0.009 eV or less in HSE06-D3(BJ) and RPBE (under 1%), and by 0.031 eV in rev-vdW-DF2 (3%). In the 38 quickest of 64 cases that were repeated whole, r²SCAN+rVV10's values differed by a median 0.013 eV (1%). But three of those searches ended with another path or site, and had values up to fourfold, or 1.5 eV, apart. RPBE has no dispersion term, so can put a state that dispersion binds, as it does a large adsorbed molecule, far too high. The methods' agreement is therefore also counted without it. A value “on a cluster” is a hybrid's on the slab, corrected to the named method on a cluster that is cut from it, and so isn't independent of that hybrid's."], "members": [{"member": "F (monomer)", "note": "Its own record lists a doubt.", "r²SCAN+rVV10": 1.76, "HSE06-D3(BJ)": 1.84, "rev-vdW-DF2": 1.89, "RPBE": 2.73, "ωB97M-V on a cluster": 1.85}, {"member": "OEt (monomer)", "r²SCAN+rVV10": 0.85, "HSE06-D3(BJ)": 0.84, "rev-vdW-DF2": 0.81, "RPBE": 0.85, "ωB97M-V on a cluster": 0.95}], "agreement": {"margin": 0.03, "all methods but RPBE and ωB97M-V on a cluster": {"on_each_member's_sign": {"agree": 2, "disagree": 0}, "on_each_pair's_order": {"agree": 1, "disagree": 0}}, "all methods": {"on_each_member's_sign": {"agree": 2, "disagree": 0}, "on_each_pair's_order": {"agree": 1, "disagree": 0}}, "HSE06-D3(BJ) against r²SCAN+rVV10": {"on_each_member's_sign": {"agree": 2, "disagree": 0}, "on_each_pair's_order": {"agree": 1, "disagree": 0}, "mean_difference": 0.035, "mean_absolute_difference_as_percent_of_the_mean_size": 3.4, "mean_absolute_difference_in_changes_between_members_as_percent_of_their_mean_size": 9.9}, "rev-vdW-DF2 against r²SCAN+rVV10": {"on_each_member's_sign": {"agree": 2, "disagree": 0}, "on_each_pair's_order": {"agree": 1, "disagree": 0}, "mean_difference": 0.045, "mean_absolute_difference_as_percent_of_the_mean_size": 6.5, "mean_absolute_difference_in_changes_between_members_as_percent_of_their_mean_size": 18.7}, "RPBE against r²SCAN+rVV10": {"on_each_member's_sign": {"agree": 2, "disagree": 0}, "on_each_pair's_order": {"agree": 1, "disagree": 0}, "mean_difference": 0.485, "mean_absolute_difference_as_percent_of_the_mean_size": 37.2, "mean_absolute_difference_in_changes_between_members_as_percent_of_their_mean_size": 106.6}, "ωB97M-V on a cluster against r²SCAN+rVV10": {"on_each_member's_sign": {"agree": 2, "disagree": 0}, "on_each_pair's_order": {"agree": 1, "disagree": 0}, "mean_difference": 0.095, "mean_absolute_difference_as_percent_of_the_mean_size": 7.3, "mean_absolute_difference_in_changes_between_members_as_percent_of_their_mean_size": 1.1}}}, {"quantity": "the largest rise on the whole way from the reactants to the products, any desorption included, in eV", "methods_and_checks": ["Plane-wave PAW DFT on slabs in VASP 6.6.1, with no zero-point terms. A learned potential proposed the structures, r²SCAN+rVV10 converged them, and any other method is a single point on those. This sort of step missed our check against measurements. Against 4 measured apparent activation energies, of silanes with silica's OH and of water with Al–CH₃, with zero-point terms added, r²SCAN+rVV10 was off by 0.27 eV on average (31% of their mean size), and too low in 2. On the same structures the error was 0.26 eV (30%) in HSE06-D3(BJ), 0.28 eV (33%) in rev-vdW-DF2, 0.48 eV (56%) in RPBE. Of 5 differences over 0.3 eV between those cases, r²SCAN+rVV10 had the right sign in 3, and was off by 0.45 eV (55%) on average. One reference was measured in supercritical CO₂, and one is our slope through two measured rates. No barrier of a metal precursor, or on a nitride, was checked. As a rough test of energies, one molecule's ligand exchanges in r²SCAN+rVV10 released this share of a whole cycle's measured heat, which includes the film's condensation: 72% for Al₂O₃. These checks, and any counts of repeated searches, are from calculations in our DFT code, another code. On our DFT code's structures for 81 cases, VASP's barriers and energies differed from that code's by a mean 0.016 eV in r²SCAN+rVV10 (1.4% of their mean size), by 0.009 eV or less in HSE06-D3(BJ) and RPBE (under 1%), and by 0.031 eV in rev-vdW-DF2 (3%). In the 38 quickest of 64 cases that were repeated whole, r²SCAN+rVV10's values differed by a median 0.013 eV (1%). But three of those searches ended with another path or site, and had values up to fourfold, or 1.5 eV, apart. RPBE has no dispersion term, so can put a state that dispersion binds, as it does a large adsorbed molecule, far too high. The methods' agreement is therefore also counted without it. A value “on a cluster” is a hybrid's on the slab, corrected to the named method on a cluster that is cut from it, and so isn't independent of that hybrid's."], "members": [{"member": "F (monomer)", "note": "Its own record lists a doubt.", "r²SCAN+rVV10": 1.76, "HSE06-D3(BJ)": 1.84, "rev-vdW-DF2": 1.89, "RPBE": 2.73, "ωB97M-V on a cluster": 1.85}, {"member": "OEt (monomer)", "r²SCAN+rVV10": 1.27, "HSE06-D3(BJ)": 1.05, "rev-vdW-DF2": 1.12, "RPBE": 1.73, "ωB97M-V on a cluster": 1.18}], "agreement": {"margin": 0.03, "all methods but RPBE and ωB97M-V on a cluster": {"on_each_member's_sign": {"agree": 2, "disagree": 0}, "on_each_pair's_order": {"agree": 1, "disagree": 0}}, "all methods": {"on_each_member's_sign": {"agree": 2, "disagree": 0}, "on_each_pair's_order": {"agree": 1, "disagree": 0}}, "HSE06-D3(BJ) against r²SCAN+rVV10": {"on_each_member's_sign": {"agree": 2, "disagree": 0}, "on_each_pair's_order": {"agree": 1, "disagree": 0}, "mean_difference": -0.07, "mean_absolute_difference_as_percent_of_the_mean_size": 9.9, "mean_absolute_difference_in_changes_between_members_as_percent_of_their_mean_size": 61.2}, "rev-vdW-DF2 against r²SCAN+rVV10": {"on_each_member's_sign": {"agree": 2, "disagree": 0}, "on_each_pair's_order": {"agree": 1, "disagree": 0}, "mean_difference": -0.01, "mean_absolute_difference_as_percent_of_the_mean_size": 9.2, "mean_absolute_difference_in_changes_between_members_as_percent_of_their_mean_size": 57.1}, "RPBE against r²SCAN+rVV10": {"on_each_member's_sign": {"agree": 2, "disagree": 0}, "on_each_pair's_order": {"agree": 1, "disagree": 0}, "mean_difference": 0.715, "mean_absolute_difference_as_percent_of_the_mean_size": 47.2, "mean_absolute_difference_in_changes_between_members_as_percent_of_their_mean_size": 104.1}, "ωB97M-V on a cluster against r²SCAN+rVV10": {"on_each_member's_sign": {"agree": 2, "disagree": 0}, "on_each_pair's_order": {"agree": 1, "disagree": 0}, "mean_difference": 0.0, "mean_absolute_difference_as_percent_of_the_mean_size": 5.9, "mean_absolute_difference_in_changes_between_members_as_percent_of_their_mean_size": 36.7}}}, {"quantity": "the saddle's energy from the gas, in eV", "methods_and_checks": ["Plane-wave PAW DFT on slabs in VASP 6.6.1, with no zero-point terms. A learned potential proposed the structures, r²SCAN+rVV10 converged them, and any other method is a single point on those. This sort of step missed our check against measurements. Against 4 measured apparent activation energies, of silanes with silica's OH and of water with Al–CH₃, with zero-point terms added, r²SCAN+rVV10 was off by 0.27 eV on average (31% of their mean size), and too low in 2. On the same structures the error was 0.26 eV (30%) in HSE06-D3(BJ), 0.28 eV (33%) in rev-vdW-DF2, 0.48 eV (56%) in RPBE. Of 5 differences over 0.3 eV between those cases, r²SCAN+rVV10 had the right sign in 3, and was off by 0.45 eV (55%) on average. One reference was measured in supercritical CO₂, and one is our slope through two measured rates. No barrier of a metal precursor, or on a nitride, was checked. As a rough test of energies, one molecule's ligand exchanges in r²SCAN+rVV10 released this share of a whole cycle's measured heat, which includes the film's condensation: 72% for Al₂O₃. These checks, and any counts of repeated searches, are from calculations in our DFT code, another code. On our DFT code's structures for 81 cases, VASP's barriers and energies differed from that code's by a mean 0.016 eV in r²SCAN+rVV10 (1.4% of their mean size), by 0.009 eV or less in HSE06-D3(BJ) and RPBE (under 1%), and by 0.031 eV in rev-vdW-DF2 (3%). In the 38 quickest of 64 cases that were repeated whole, r²SCAN+rVV10's values differed by a median 0.013 eV (1%). But three of those searches ended with another path or site, and had values up to fourfold, or 1.5 eV, apart. RPBE has no dispersion term, so can put a state that dispersion binds, as it does a large adsorbed molecule, far too high. The methods' agreement is therefore also counted without it. A value “on a cluster” is a hybrid's on the slab, corrected to the named method on a cluster that is cut from it, and so isn't independent of that hybrid's."], "members": [{"member": "F (monomer)", "note": "Its own record lists a doubt.", "r²SCAN+rVV10": 0.03, "HSE06-D3(BJ)": 0.07, "rev-vdW-DF2": 0.34, "RPBE": 2.02, "ωB97M-V on a cluster": 0.03}, {"member": "OEt (monomer)", "r²SCAN+rVV10": -0.52, "HSE06-D3(BJ)": -0.53, "rev-vdW-DF2": -0.33, "RPBE": 1.73, "ωB97M-V on a cluster": -0.46}], "agreement": {"margin": 0.03, "all methods but RPBE and ωB97M-V on a cluster": {"on_each_member's_sign": {"agree": 1, "disagree": 0, "too_close_to_tell": 1}, "on_each_pair's_order": {"agree": 1, "disagree": 0}}, "all methods": {"on_each_member's_sign": {"agree": 0, "disagree": 1, "too_close_to_tell": 1}, "on_each_pair's_order": {"agree": 1, "disagree": 0}}, "HSE06-D3(BJ) against r²SCAN+rVV10": {"on_each_member's_sign": {"agree": 1, "disagree": 0, "too_close_to_tell": 1}, "on_each_pair's_order": {"agree": 1, "disagree": 0}, "mean_difference": 0.015, "mean_absolute_difference_as_percent_of_the_mean_size": 9.1, "mean_absolute_difference_in_changes_between_members_as_percent_of_their_mean_size": 9.1}, "rev-vdW-DF2 against r²SCAN+rVV10": {"on_each_member's_sign": {"agree": 1, "disagree": 0, "too_close_to_tell": 1}, "on_each_pair's_order": {"agree": 1, "disagree": 0}, "mean_difference": 0.25, "mean_absolute_difference_as_percent_of_the_mean_size": 90.9, "mean_absolute_difference_in_changes_between_members_as_percent_of_their_mean_size": 21.8}, "RPBE against r²SCAN+rVV10": {"on_each_member's_sign": {"agree": 0, "disagree": 1, "too_close_to_tell": 1}, "on_each_pair's_order": {"agree": 1, "disagree": 0}, "mean_difference": 2.12, "mean_absolute_difference_as_percent_of_the_mean_size": 770.9, "mean_absolute_difference_in_changes_between_members_as_percent_of_their_mean_size": 47.3}, "ωB97M-V on a cluster against r²SCAN+rVV10": {"on_each_member's_sign": {"agree": 1, "disagree": 0, "too_close_to_tell": 1}, "on_each_pair's_order": {"agree": 1, "disagree": 0}, "mean_difference": 0.03, "mean_absolute_difference_as_percent_of_the_mean_size": 10.9, "mean_absolute_difference_in_changes_between_members_as_percent_of_their_mean_size": 10.9}}}, {"quantity": "the adsorption energy, in eV", "methods_and_checks": ["Plane-wave PAW DFT on slabs in VASP 6.6.1, with no zero-point terms. A learned potential proposed the structures, r²SCAN+rVV10 converged them, and any other method is a single point on those. This sort of step missed our check against measurements. Against 4 measured apparent activation energies, of silanes with silica's OH and of water with Al–CH₃, with zero-point terms added, r²SCAN+rVV10 was off by 0.27 eV on average (31% of their mean size), and too low in 2. On the same structures the error was 0.26 eV (30%) in HSE06-D3(BJ), 0.28 eV (33%) in rev-vdW-DF2, 0.48 eV (56%) in RPBE. Of 5 differences over 0.3 eV between those cases, r²SCAN+rVV10 had the right sign in 3, and was off by 0.45 eV (55%) on average. One reference was measured in supercritical CO₂, and one is our slope through two measured rates. No barrier of a metal precursor, or on a nitride, was checked. As a rough test of energies, one molecule's ligand exchanges in r²SCAN+rVV10 released this share of a whole cycle's measured heat, which includes the film's condensation: 72% for Al₂O₃. These checks, and any counts of repeated searches, are from calculations in our DFT code, another code. On our DFT code's structures for 81 cases, VASP's barriers and energies differed from that code's by a mean 0.016 eV in r²SCAN+rVV10 (1.4% of their mean size), by 0.009 eV or less in HSE06-D3(BJ) and RPBE (under 1%), and by 0.031 eV in rev-vdW-DF2 (3%). In the 38 quickest of 64 cases that were repeated whole, r²SCAN+rVV10's values differed by a median 0.013 eV (1%). But three of those searches ended with another path or site, and had values up to fourfold, or 1.5 eV, apart. RPBE has no dispersion term, so can put a state that dispersion binds, as it does a large adsorbed molecule, far too high. The methods' agreement is therefore also counted without it. A value “on a cluster” is a hybrid's on the slab, corrected to the named method on a cluster that is cut from it, and so isn't independent of that hybrid's."], "members": [{"member": "F (monomer)", "note": "Its own record lists a doubt.", "r²SCAN+rVV10": -1.73, "HSE06-D3(BJ)": -1.76, "rev-vdW-DF2": -1.54, "RPBE": -0.71, "ωB97M-V on a cluster": -1.81}, {"member": "OEt (monomer)", "r²SCAN+rVV10": -1.37, "HSE06-D3(BJ)": -1.37, "rev-vdW-DF2": -1.13, "RPBE": 0.88, "ωB97M-V on a cluster": -1.42}], "agreement": {"margin": 0.03, "all methods but RPBE and ωB97M-V on a cluster": {"on_each_member's_sign": {"agree": 2, "disagree": 0}, "on_each_pair's_order": {"agree": 1, "disagree": 0}}, "all methods": {"on_each_member's_sign": {"agree": 1, "disagree": 1}, "on_each_pair's_order": {"agree": 1, "disagree": 0}}, "HSE06-D3(BJ) against r²SCAN+rVV10": {"on_each_member's_sign": {"agree": 2, "disagree": 0}, "on_each_pair's_order": {"agree": 1, "disagree": 0}, "mean_difference": -0.015, "mean_absolute_difference_as_percent_of_the_mean_size": 1.0, "mean_absolute_difference_in_changes_between_members_as_percent_of_their_mean_size": 8.3}, "rev-vdW-DF2 against r²SCAN+rVV10": {"on_each_member's_sign": {"agree": 2, "disagree": 0}, "on_each_pair's_order": {"agree": 1, "disagree": 0}, "mean_difference": 0.215, "mean_absolute_difference_as_percent_of_the_mean_size": 13.9, "mean_absolute_difference_in_changes_between_members_as_percent_of_their_mean_size": 13.9}, "RPBE against r²SCAN+rVV10": {"on_each_member's_sign": {"agree": 1, "disagree": 1}, "on_each_pair's_order": {"agree": 1, "disagree": 0}, "mean_difference": 1.64, "mean_absolute_difference_as_percent_of_the_mean_size": 105.5, "mean_absolute_difference_in_changes_between_members_as_percent_of_their_mean_size": 341.7}, "ωB97M-V on a cluster against r²SCAN+rVV10": {"on_each_member's_sign": {"agree": 2, "disagree": 0}, "on_each_pair's_order": {"agree": 1, "disagree": 0}, "mean_difference": -0.065, "mean_absolute_difference_as_percent_of_the_mean_size": 4.2, "mean_absolute_difference_in_changes_between_members_as_percent_of_their_mean_size": 8.3}}}, {"quantity": "the reaction energy, in eV", "methods_and_checks": ["Plane-wave PAW DFT on slabs in VASP 6.6.1, with no zero-point terms. A learned potential proposed the structures, r²SCAN+rVV10 converged them, and any other method is a single point on those. This sort of step missed our check against measurements. Against 4 measured apparent activation energies, of silanes with silica's OH and of water with Al–CH₃, with zero-point terms added, r²SCAN+rVV10 was off by 0.27 eV on average (31% of their mean size), and too low in 2. On the same structures the error was 0.26 eV (30%) in HSE06-D3(BJ), 0.28 eV (33%) in rev-vdW-DF2, 0.48 eV (56%) in RPBE. Of 5 differences over 0.3 eV between those cases, r²SCAN+rVV10 had the right sign in 3, and was off by 0.45 eV (55%) on average. One reference was measured in supercritical CO₂, and one is our slope through two measured rates. No barrier of a metal precursor, or on a nitride, was checked. As a rough test of energies, one molecule's ligand exchanges in r²SCAN+rVV10 released this share of a whole cycle's measured heat, which includes the film's condensation: 72% for Al₂O₃. These checks, and any counts of repeated searches, are from calculations in our DFT code, another code. On our DFT code's structures for 81 cases, VASP's barriers and energies differed from that code's by a mean 0.016 eV in r²SCAN+rVV10 (1.4% of their mean size), by 0.009 eV or less in HSE06-D3(BJ) and RPBE (under 1%), and by 0.031 eV in rev-vdW-DF2 (3%). In the 38 quickest of 64 cases that were repeated whole, r²SCAN+rVV10's values differed by a median 0.013 eV (1%). But three of those searches ended with another path or site, and had values up to fourfold, or 1.5 eV, apart. RPBE has no dispersion term, so can put a state that dispersion binds, as it does a large adsorbed molecule, far too high. The methods' agreement is therefore also counted without it. A value “on a cluster” is a hybrid's on the slab, corrected to the named method on a cluster that is cut from it, and so isn't independent of that hybrid's."], "members": [{"member": "F (monomer)", "note": "Its own record lists a doubt.", "r²SCAN+rVV10": -0.19, "HSE06-D3(BJ)": -0.33, "rev-vdW-DF2": -0.01, "RPBE": 1.12, "ωB97M-V on a cluster": -0.31}, {"member": "OEt (monomer)", "r²SCAN+rVV10": -0.2, "HSE06-D3(BJ)": -0.4, "rev-vdW-DF2": -0.1, "RPBE": 0.99}], "agreement": {"margin": 0.03, "all methods but RPBE and ωB97M-V on a cluster": {"on_each_member's_sign": {"agree": 1, "disagree": 0, "too_close_to_tell": 1}, "on_each_pair's_order": {"agree": 0, "disagree": 0, "too_close_to_tell": 1}}, "all methods": {"on_each_member's_sign": {"agree": 0, "disagree": 2}, "on_each_pair's_order": {"agree": 0, "disagree": 0, "too_close_to_tell": 1}}, "HSE06-D3(BJ) against r²SCAN+rVV10": {"on_each_member's_sign": {"agree": 2, "disagree": 0}, "on_each_pair's_order": {"agree": 0, "disagree": 0, "too_close_to_tell": 1}, "mean_difference": -0.17, "mean_absolute_difference_as_percent_of_the_mean_size": 87.2, "mean_absolute_difference_in_changes_between_members_as_percent_of_their_mean_size": null}, "rev-vdW-DF2 against r²SCAN+rVV10": {"on_each_member's_sign": {"agree": 1, "disagree": 0, "too_close_to_tell": 1}, "on_each_pair's_order": {"agree": 0, "disagree": 0, "too_close_to_tell": 1}, "mean_difference": 0.14, "mean_absolute_difference_as_percent_of_the_mean_size": 71.8, "mean_absolute_difference_in_changes_between_members_as_percent_of_their_mean_size": null}, "RPBE against r²SCAN+rVV10": {"on_each_member's_sign": {"agree": 0, "disagree": 2}, "on_each_pair's_order": {"agree": 0, "disagree": 0, "too_close_to_tell": 1}, "mean_difference": 1.25, "mean_absolute_difference_as_percent_of_the_mean_size": 641.0, "mean_absolute_difference_in_changes_between_members_as_percent_of_their_mean_size": null}}}]}